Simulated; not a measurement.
{"formula": "RhCu6Au", "space_group": "P4/mmm", "property": "relaxed structure and formation energy", "method": {"name": "r²SCAN", "program": "dft", "known_error": "On alloys and other crystals with few anions or none in our tests, it missed measured formation enthalpies by 0.05 eV per atom and volumes by 1.5% on average. Its competing phases and elements may have used any of our builds. Put on one zero, their energies agreed within 0.13 meV per atom in nine of ten, but about one magnetic run in fifty ended in another state."}, "notes": ["A learned potential took the relaxation's first steps, and DFT finished it. No distortion of lower symmetry was looked for, except any that an order of spins or orbitals brings, so the crystal may be unstable against one.", "The values with spin–orbit coupling rest on a further run, with no atom moved. All the others leave it out.", "The hull is built from a list of measured and predicted phases of these elements, in the same method. Most of those were relaxed by a learned potential and then loosely by DFT, which in a few left the potential's cell as it was.", "In our tests the cohesive energies of 22 transition metals missed by 0.4 eV per atom on average, and a compound carries its elements' errors in proportion.", "The states at the Fermi level are averaged over about 0.1 eV.", "A label such as Cu1 counts that element's sites, in the structure's order.", "The formation energy is relative to fcc Rh, fcc Cu and fcc Au.", "Our list of phases has no other structure of this formula, so none was compared."], "values": {"formation_energy_eV_per_atom": -0.013, "energy_above_hull_meV_per_atom": 7, "cohesive_energy_eV_per_atom": 4.04, "band_gap_eV": 0.0, "states_at_fermi_level_per_eV_per_atom": 0.43, "unenhanced_sommerfeld_coefficient_mJ_per_K2_per_mol_of_atoms": 1.01, "density_g_per_cm3": 11.25, "volume_Å3_per_atom": 12.57, "magnetic_order": "none", "formation_energy_with_spin_orbit_eV_per_atom": -0.02, "band_gap_with_spin_orbit_eV": 0.0, "states_at_fermi_level_with_spin_orbit_per_eV_per_atom": 0.44, "dimensions_of_bonding": 3, "is_polar": false, "nearest_neighbours_Å": {"Cu–Cu": 2.58, "Rh–Cu": 2.58, "Cu–Au": 2.61}, "neighbours": {"Rh": "12 Cu (8 at 2.58 and 4 at 2.61 Å) [cuboctahedron]", "Cu1": "8 Cu at 2.58 Å and 4 Rh at 2.61 Å [cuboctahedron]", "Cu2": "4 Au at 2.61 Å and 8 Cu at 2.65 Å [cuboctahedron]", "Cu3": "2 Rh at 2.58 Å, 8 Cu (2 at 2.58, 4 at 2.61 and 2 at 2.65 Å) and 2 Au at 2.65 Å [cuboctahedron]", "Au": "12 Cu (4 at 2.61 and 8 at 2.65 Å) [cuboctahedron]"}, "shortest_distances_of_other_pairs_Å": {"Rh–Rh": 3.69, "Au–Au": 3.69, "Rh–Au": 3.7}, "lowest_mixture_of_other_formulas": [{"formula": "Cu3Au", "space_group": "Pm-3m", "share_of_atoms": 0.5, "formation_energy_eV_per_atom": -0.041, "structure_is_from": "the Materials Project"}, {"formula": "Cu", "share_of_atoms": 0.375}, {"formula": "Rh", "share_of_atoms": 0.125}], "energy_above_that_mixture_meV_per_atom": 7}, "structure": {"cell": {"a": 3.685, "c": 7.406}, "sites": [["Rh", "1a", 0, 0, 0], ["Cu", "1c", 0.5, 0.5, 0], ["Cu", "1d", 0.5, 0.5, 0.5], ["Cu", "4i", 0, 0.5, 0.2433], ["Au", "1b", 0, 0, 0.5]], "relaxed_in": "r²SCAN", "before_relaxation": {"source": "a calculated one from the Alexandria database", "space_group": "P4/mmm", "cell": {"a": 3.736, "c": 7.495}, "sites": [["Rh", "1a", 0, 0, 0], ["Cu", "1c", 0.5, 0.5, 0], ["Cu", "1d", 0.5, 0.5, 0.5], ["Cu", "4i", 0, 0.5, 0.2429], ["Au", "1b", 0, 0, 0.5]]}}, "notes_on_the_results": {"notes": ["No lower state came from starting with parallel or opposed spins."]}, "run_times": {"relaxation_and_ground_state": ["The learned potential PET-MAD, first guess at the structure, which DFT may not use (8 atoms): 16 s on 4 vCPUs (AMD EPYC).", "r²SCAN single point, 12 runs: from 8 s (8 atoms, 294 k-points, light settings) to 26 s (16 atoms, 196 k-points, spin-polarised, light settings) on 4 vCPUs (AMD EPYC), summing to 3.0 min.", "r²SCAN single point (16 atoms, 192 k-points, spin-polarised, light settings): 18 s on 16 vCPUs (AMD EPYC).", "r²SCAN relaxation (8 atoms, 384 k-points, 6 steps): 17 s on 4 vCPUs (AMD EPYC).", "r²SCAN single point with band energies (8 atoms, 432 k-points, bands at 205 k-points): 27 s on 4 vCPUs (AMD EPYC).", "r²SCAN single point with density of states (8 atoms, 216 k-points, 1,728-point k-mesh for the density of states): 18 s on 4 vCPUs (AMD EPYC).", "r²SCAN+SOC single point with density of states (8 atoms, 216 k-points, 1,728-point k-mesh for the density of states): 20 s on 16 vCPUs (AMD EPYC).", "Together these used 27 vCPU-minutes."]}}